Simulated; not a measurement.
{"formula": "YWN3", "space_group": "C2/c", "property": "surface energy and band edges", "of": {"face": "(1 1 0)", "termination": "half a plane of N, with Y at 0.61 Å beneath it as cut"}, "method": {"name": "r²SCAN on a slab, with HSE06 for the band edges that are marked so", "program": "dft", "known_error": "In our tests on ten faces, ionisation energies were on average 0.4 eV off in HSE06 and 0.8 in r²SCAN, and up to 1.1 and 1.7 too low (MgO), and seven faces' affinities 0.3 and 0.4 eV off on average, and up to 0.9 and 1.2; the surface energy is untested."}, "notes": ["The band edges are the crystal's own, and leave out the face's states in the gap.", "The cut leaves half of one plane on each side, and a face that ends in a whole plane can have very different values.", "The cut breaks 13.8 Y–N (2.33 to 2.44 Å) bonds per nm², for the two new faces together.", "The slab is bare and stoichiometric. A learned potential (PET-OMat) chose its cut and starting positions, from which r²SCAN relaxed it, with its middle held. A reconstruction may have been missed.", "The values leave out spin–orbit coupling.", "The remaining notes are on the crystal's structure and ground state.", "The gap in r²SCAN is typically 20 to 30% too narrow, by our tests."], "caution": "Some of these results are doubtful; see the notes after them.", "values": {"surface_energy_J_per_m2": 1.14, "ionisation_energy_eV": 6.02, "electron_affinity_eV": 3.3, "ionisation_energy_hse06_eV": 6.47, "electron_affinity_hse06_eV": 3.08, "gap_at_face_eV": 1.92, "filled_surface_states_above_valence_top_eV": 0.67, "empty_surface_states_below_conduction_bottom_eV": 0.14, "tensile_surface_stress_averaged_over_directions_N_per_m": 0.9, "outer_atoms_move_out_from_slab_middle_A": {"N": -0.12}}, "structure": {"cell": {"a": 10.997, "b": 9.484, "c": 6.237, "beta": 111.24}, "sites": [["Y", "4e", 0, 0.0893, 0.25], ["Y", "4e", 0, 0.7059, 0.25], ["W", "8f", 0.2091, 0.4093, 0.2321], ["N", "8f", 0.1112, 0.1097, 0.6535], ["N", "8f", 0.133, 0.2417, 0.154], ["N", "8f", 0.143, 0.5011, 0.4436]], "relaxed_in": "r²SCAN", "starting_structure": "a calculated one from the Materials Project", "slab": {"atoms": 60, "thickness_A": 20.9, "surface_cell": {"a": 6.24, "b": 7.26, "gamma": 74.1}}}, "ground_state": {"method": "r²SCAN", "program": "dft", "energy_above_hull_meV_per_atom": 14, "magnetic_order": "none"}, "notes_on_the_results": {"notes": ["The surface stress isn't converged with thickness: a thinner slab gives 1.2 N/m.", "The remaining notes are on the crystal's structure and ground state.", "The crystal lies 14 meV per atom above another structure of this formula, one from our own calculations in space group Pnma."]}, "run_times": {"this_property": ["The learned potential PET-OMat, first guess at the structure, which DFT may not use (20 atoms): 9 s on 4 vCPUs (Intel Xeon).", "The learned potential PET-OMat, screening and relaxations of candidate slabs, 3 runs (at most 128 atoms): from 3.5 min (1 face) to 19 min (15 faces) on 16 vCPUs (AMD EPYC), summing to 27 min.", "r²SCAN relaxation in a fixed cell, 2 runs (40 atoms, 9 k-points, cell with vacuum): 44 s (6 steps) and 71 s (7 steps) on 4 vCPUs (Intel Xeon 6975P-C).", "r²SCAN relaxation in a fixed cell, 6 runs (cell with vacuum): from 18 s (40 atoms, 6 k-points, 7 steps) to 47 s (60 atoms, 9 k-points, 8 steps) on 16 vCPUs, summing to 3.3 min.", "r²SCAN single point, 7 runs: from 10 s (20 atoms, 45 k-points) to 43 s (40 atoms, 12 k-points, cell with vacuum) on 4 vCPUs, summing to 2.8 min.", "r²SCAN single point, 8 runs: from 9 s (20 atoms, 112 k-points) to 30 s (60 atoms, 16 k-points, cell with vacuum) on 16 vCPUs, summing to 2.3 min.", "r²SCAN single point with band energies, 3 runs (60 atoms, bands at 20 k-points, cell with vacuum): from 33 s (9 k-points) to 41 s (16 k-points) on 16 vCPUs, summing to 1.9 min.", "r²SCAN single point with band energies, 2 runs (20 atoms, bands at 1 k-point): 7 s (30 k-points) and 9 s (36 k-points) on 4 vCPUs (AMD EPYC).", "HSE06 single point with band energies (20 atoms, 36 k-points, bands at 7 k-points): 39 s on 16 vCPUs (AMD EPYC).", "HSE06 single point, 3 runs (40 atoms, cell with vacuum): from 5.5 min (6 k-points) to 7.7 min (4 k-points) on 16 vCPUs (AMD EPYC), summing to 20 min.", "Together these used 15 vCPU-hours.", "These runs were for 5 cuts of its faces together."]}}